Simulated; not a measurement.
{"material": "amorphous SiO₂/largely crystalline HfO₂ with an oxide layer of 50% W and 50% Zr, at 10.9×10¹⁴ cations/cm²", "family": "thinner and thicker dipole layers between amorphous silica and largely crystalline hafnia", "design": {"dopant": "Zr", "codopant": "W", "share": 50, "cations": 12}, "added_cations_1e14_per_cm2": {"W": 5.44, "Zr": 5.44}, "method": "Learned potentials made this structure. NEP89 quenched the two films, and PET-MAD relaxed them, and then, with every mass set to 25 u, melted the middle of the stack at 5000 K, held it at 3200 K for 4.5 ps, cooled it to 1400 K in 9 ps and then to 100 K, and relaxed it. r²SCAN at 500 eV (PAW, Γ point, dipole correction) then relaxed it for up to 12 steps, towards 0.12 eV/Å. Atoms tagged 0 stayed where the potentials put them, and those tagged 2 moved as one body. The undoped stacks' and crystalline oxides' values were calculated beforehand in the DFT code, with the same PAW files. A threshold shift is the vacuum step of a blank, which is the same stack with a layer of HfO₂, less this stack's. The blank's layer has as many cations as this one. What HSE06 adds to the blank is taken from a blank with eight. No cell was tested for whether bonds still join the silica to the hafnia.", "check_against_measurements": "At this dose the method failed its check. With La, Al and Y, mean shifts from the blank were 0.37 V off, where predicting no shift gives 0.29, though the three came out in the measured order. From the stack with no layer, which wasn't the check's zero, they were 0.20 V off. The measured values were interpolated or scaled from other doses, and the other elements and quantities are unchecked at this one. No measured shift was compared for W. No measured shift was compared for Zr.", "limits": "There is no silicon channel, gate metal or fixed charge, and the layer was put at the interface by hand. The potentials have no explicit long-range electrostatics. PET-MAD's energies favour large dipoles more than r²SCAN's do, so it probably exaggerates differences between layers. The slab's free faces can set its gap. The melt's height is fixed by an assumed volume for each oxide, which the added thickness mostly repeats.", "note": "This is one small glass. Its step scatters from glass to glass by 0.6 to 1.2 V, depending on the layer, so only the mean of many is a prediction. A state's shares are as the DFT code divides it among the atoms, and another division would give other shares.", "zero_of_the_shifts": "The blank only adds HfO₂ to HfO₂, which should shift nothing, yet its vacuum step lies 0.41 ± 0.05 V from that of the stack with no layer, for an unknown cause. So the zero of these shifts is unsure by about that much, and those from the blank were mostly more negative than the measured ones. This layer's mean shift is negative from the blank and positive from the stack with no layer, so the calculation doesn't show which way it moves a threshold.", "threshold_shift_of_all_cells_V": {"mean": -0.16, "standard_error": 0.068, "cells": 128, "mean_from_the_stack_with_no_layer": 0.25}, "r2SCAN": {"vacuum_step_hafnia_less_silica_eV": -1.778, "slab_gap_eV": 2.91, "highest_filled_state_shares": {"O": 0.94, "Si": 0.0, "Hf": 0.05, "Zr": 0.0, "W": 0.0}, "lowest_empty_state_shares": {"O": 0.39, "Si": 0.0, "Hf": 0.02, "Zr": 0.04, "W": 0.55}, "threshold_shift_V": -0.081, "largest_force_left_eV_per_angstrom": 0.117, "dopants": {"W": {"effective_coordination_number": 4.71, "oxygen_bond_angstrom": 1.848, "share_of_its_oxygens_on_Si": 0.11, "share_of_its_oxygens_on_Hf": 0.33}, "Zr": {"effective_coordination_number": 4.97, "oxygen_bond_angstrom": 2.065, "share_of_its_oxygens_on_Si": 0.28, "share_of_its_oxygens_on_Hf": 0.34}}, "Si_O_Si_bridges": 43, "oxygens_on_one_Si": 10, "O_O_bonds": 0}, "structure_from_the_learned_potentials": {"cell_angstrom": [10.5, 10.5, 32.0], "elements": "O Si O O O O Si O O O Si O O Si O O Si Si Si O O Si O O O Si Si O Si O O O Si O O Si Si O O Si O Si O Si O O O O Si Si O O Si O O Si O O Si O O O O O O O Si O O O Si O O O Hf O O O O O Hf O O Hf O O Hf O O O Hf O O O Hf O O O Hf O Hf O O O O O O O O O O O Hf O O Hf Hf Hf O O Hf O O Hf Hf Hf Hf Hf Hf Hf O O O Hf Hf Hf O O O O O O Hf O O O O O Zr O O Zr O W O W O O O Zr O O O O O O W Zr W O O W O O O Zr O O O O O O W O Zr O", "tags": "010010001011001101110100101100110100100110001000000100100001011101101111112212221112112212212112212111222112122222112122222121222111111121111212111111111111111111111111111111111111111111", "positions_angstrom": [[7.891, 5.193, 6.556], [9.41, 1.862, 10.654], [6.822, 0.282, 8.285], [1.609, 0.13, 8.236], [1.762, 1.967, 10.462], [0.536, 1.276, 6.114], [8.693, 3.921, 7.22], [8.406, 7.182, 8.257], [3.587, 9.179, 12.6], [0.491, 7.145, 8.149], [9.021, 4.638, 10.332], [7.882, 1.814, 10.091], [2.058, 3.404, 5.606], [9.74, 7.282, 9.196], [9.721, 6.121, 10.339], [7.036, 8.871, 10.177], [4.563, 2.6, 8.494], [1.346, 8.593, 10.617], [2.153, 5.215, 11.863], [7.684, 4.735, 11.176], [5.439, 8.671, 7.989], [10.055, 0.614, 13.483], [3.94, 5.146, 5.467], [1.858, 6.798, 5.876], [2.2, 5.326, 10.194], [4.308, 0.776, 6.166], [4.844, 6.19, 11.788], [2.105, 10.024, 10.735], [6.03, 9.64, 9.139], [7.02, 7.79, 6.083], [6.559, 9.878, 12.549], [3.735, 1.193, 11.972], [7.302, 1.797, 8.552], [1.039, 7.757, 14.57], [4.41, 7.724, 5.721], [0.564, 7.515, 6.553], [7.028, 8.505, 11.789], [9.622, 7.086, 5.925], [4.414, 2.258, 5.417], [3.082, 2.484, 11.205], [9.692, 0.967, 11.959], [1.221, 1.483, 9.038], [6.127, 2.892, 8.592], [3.434, 6.524, 6.203], [5.372, 4.822, 12.444], [3.928, 3.719, 7.54], [5.436, 10.142, 5.808], [4.317, 1.161, 7.757], [8.194, 6.815, 6.676], [3.628, 3.622, 5.951], [8.135, 2.38, 7.268], [10.492, 6.923, 17.982], [0.884, 2.815, 6.535], [3.536, 6.479, 7.813], [10.153, 1.27, 9.346], [1.424, 10.497, 6.614], [8.848, 4.271, 8.78], [2.868, 0.084, 5.878], [5.616, 8.594, 6.372], [9.872, 3.397, 10.961], [0.703, 9.109, 6.295], [5.886, 7.386, 12.129], [2.7, 3.688, 12.189], [4.769, 10.065, 10.147], [10.112, 3.799, 6.446], [4.079, 2.828, 9.996], [3.196, 6.408, 9.415], [1.507, 2.741, 8.051], [4.638, 6.233, 10.159], [10.326, 8.603, 9.982], [3.627, 10.201, 11.299], [2.484, 7.814, 9.769], [1.94, 5.639, 16.527], [6.579, 0.732, 22.902], [10.072, 0.665, 25.054], [8.324, 10.049, 24.767], [9.245, 3.78, 22.052], [6.572, 9.727, 26.578], [8.323, 7.325, 24.575], [8.32, 2.076, 24.567], [10.011, 5.181, 21.0], [3.44, 3.304, 21.938], [6.37, 0.69, 18.672], [4.821, 8.58, 26.156], [9.138, 9.122, 17.344], [8.523, 9.039, 21.177], [1.32, 8.581, 26.159], [1.32, 4.803, 24.769], [4.767, 6.221, 20.68], [4.821, 10.05, 24.764], [8.321, 3.326, 26.153], [6.561, 6.248, 22.988], [8.322, 4.8, 24.767], [8.316, 1.036, 20.828], [8.087, 7.388, 22.363], [3.072, 2.034, 26.523], [3.076, 7.285, 26.532], [2.183, 8.092, 17.405], [6.571, 5.914, 25.058], [1.082, 1.287, 20.633], [1.512, 2.825, 19.28], [9.142, 7.384, 15.16], [4.819, 4.802, 24.768], [6.568, 7.286, 26.526], [6.57, 2.034, 26.521], [8.137, 6.252, 20.619], [9.299, 4.91, 16.178], [4.817, 7.327, 24.572], [5.004, 0.949, 20.71], [4.819, 2.076, 24.567], [10.068, 2.033, 26.526], [1.321, 10.051, 24.766], [3.071, 0.665, 25.052], [1.318, 7.329, 24.577], [4.603, 6.761, 17.774], [8.084, 2.279, 22.468], [8.323, 8.579, 26.158], [0.271, 4.983, 17.394], [3.07, 9.727, 26.579], [1.318, 2.078, 24.569], [4.82, 3.326, 26.153], [10.073, 9.726, 26.582], [10.068, 7.284, 26.535], [8.023, 9.09, 15.688], [10.071, 5.916, 25.061], [1.532, 2.162, 22.455], [1.319, 3.329, 26.155], [6.573, 0.663, 25.051], [3.07, 5.917, 25.06], [10.072, 10.386, 21.188], [3.086, 6.014, 22.926], [3.048, 0.978, 22.964], [10.144, 1.155, 22.861], [4.784, 7.344, 22.454], [4.911, 2.018, 22.48], [3.014, 5.05, 20.989], [6.57, 4.475, 26.581], [9.947, 6.405, 22.762], [0.327, 9.104, 22.404], [1.196, 3.819, 21.271], [1.353, 6.342, 20.884], [10.07, 4.474, 26.583], [1.514, 7.587, 22.483], [3.069, 4.475, 26.583], [8.813, 10.335, 14.214], [2.575, 10.262, 15.041], [0.93, 2.86, 17.317], [5.578, 3.406, 19.646], [6.78, 10.072, 20.642], [7.367, 5.96, 17.547], [10.298, 4.24, 19.181], [6.364, 6.584, 19.247], [3.549, 7.819, 15.068], [3.3, 6.848, 16.555], [7.865, 2.344, 13.267], [4.702, 3.454, 15.576], [3.25, 1.718, 18.661], [2.676, 4.387, 19.152], [5.439, 2.57, 14.159], [9.99, 6.953, 13.21], [0.172, 1.697, 14.537], [0.822, 10.107, 13.312], [3.305, 6.276, 12.387], [6.411, 3.278, 22.368], [0.396, 9.238, 19.548], [6.246, 8.625, 22.026], [0.379, 8.736, 17.873], [1.496, 1.417, 15.947], [2.175, 8.96, 13.862], [3.213, 8.507, 22.153], [6.638, 4.628, 15.186], [5.065, 1.879, 19.009], [3.106, 2.65, 15.522], [6.623, 10.485, 15.574], [6.51, 8.449, 19.336], [6.724, 0.85, 13.827], [4.2, 5.174, 15.651], [6.756, 7.511, 15.59], [5.286, 2.762, 17.101], [8.487, 8.006, 12.308], [1.151, 8.009, 12.123], [0.754, 5.458, 12.628], [7.789, 5.96, 15.71], [0.875, 10.358, 17.067], [7.147, 4.183, 13.017], [8.435, 5.567, 13.758]]}, "structure_after_r2SCAN": {"cell_angstrom": [10.5, 10.5, 32.0], "elements": "O Si O O O O Si O O O Si O O Si O O Si Si Si O O Si O O O Si Si O Si O O O Si O O Si Si O O Si O Si O Si O O O O Si Si O O Si O O Si O O Si O O O O O O O Si O O O Si O O O Hf O O O O O Hf O O Hf O O Hf O O O Hf O O O Hf O O O Hf O Hf O O O O O O O O O O O Hf O O Hf Hf Hf O O Hf O O Hf Hf Hf Hf Hf Hf Hf O O O Hf Hf Hf O O O O O O Hf O O O O O Zr O O Zr O W O W O O O Zr O O O O O O W Zr W O O W O O O Zr O O O O O O W O Zr O", "tags": "010010001011001101110100101100110100100110001000000100100001011101101111112212221112112212212112212111222112122222112122222121222111111121111212111111111111111111111111111111111111111111", "positions_angstrom": [[7.891, 5.193, 6.556], [9.407, 1.89, 10.63], [6.822, 0.282, 8.285], [1.609, 0.13, 8.236], [1.744, 2.006, 10.46], [0.536, 1.276, 6.114], [8.693, 3.921, 7.22], [8.406, 7.182, 8.257], [3.627, 9.183, 12.496], [0.491, 7.145, 8.149], [9.019, 4.661, 10.315], [7.876, 1.825, 10.091], [2.058, 3.404, 5.606], [9.74, 7.282, 9.196], [9.74, 6.132, 10.343], [7.036, 8.867, 10.16], [4.563, 2.6, 8.494], [1.352, 8.636, 10.562], [2.179, 5.262, 11.862], [7.65, 4.781, 11.097], [5.439, 8.671, 7.989], [10.102, 0.659, 13.42], [3.94, 5.146, 5.467], [1.858, 6.798, 5.876], [2.222, 5.384, 10.198], [4.308, 0.776, 6.166], [4.867, 6.249, 11.792], [2.096, 10.076, 10.702], [6.03, 9.64, 9.139], [7.02, 7.79, 6.083], [6.598, 9.934, 12.504], [3.72, 1.223, 11.95], [7.302, 1.797, 8.552], [1.125, 7.805, 14.528], [4.41, 7.724, 5.721], [0.564, 7.515, 6.553], [7.054, 8.544, 11.773], [9.622, 7.086, 5.925], [4.414, 2.258, 5.417], [3.072, 2.518, 11.193], [9.725, 0.962, 11.897], [1.221, 1.483, 9.038], [6.127, 2.892, 8.592], [3.434, 6.524, 6.203], [5.378, 4.87, 12.44], [3.928, 3.719, 7.54], [5.436, 10.142, 5.808], [4.317, 1.161, 7.757], [8.194, 6.815, 6.676], [3.628, 3.622, 5.951], [8.135, 2.38, 7.268], [10.616, 7.056, 17.799], [0.884, 2.815, 6.535], [3.536, 6.479, 7.813], [10.146, 1.303, 9.318], [1.424, 10.497, 6.614], [8.848, 4.271, 8.78], [2.868, 0.084, 5.878], [5.616, 8.594, 6.372], [9.853, 3.423, 10.967], [0.703, 9.109, 6.295], [5.92, 7.431, 12.147], [2.71, 3.729, 12.175], [4.778, 10.117, 10.116], [10.112, 3.799, 6.446], [4.079, 2.846, 9.992], [3.215, 6.455, 9.408], [1.507, 2.741, 8.051], [4.653, 6.31, 10.166], [10.323, 8.624, 9.954], [3.626, 10.246, 11.248], [2.506, 7.873, 9.724], [2.048, 5.779, 16.36], [6.63, 0.92, 22.658], [10.118, 0.878, 24.802], [8.37, 10.261, 24.515], [9.297, 3.947, 21.786], [6.618, 9.939, 26.327], [8.369, 7.538, 24.323], [8.366, 2.288, 24.315], [10.072, 5.37, 20.764], [3.509, 3.451, 21.603], [6.466, 0.854, 18.421], [4.867, 8.792, 25.904], [9.257, 9.263, 17.225], [8.578, 9.221, 20.914], [1.367, 8.794, 25.908], [1.366, 5.015, 24.517], [4.815, 6.419, 20.452], [4.867, 10.262, 24.512], [8.367, 3.539, 25.901], [6.609, 6.466, 22.74], [8.368, 5.013, 24.515], [8.381, 1.208, 20.578], [8.148, 7.586, 22.119], [3.118, 2.247, 26.271], [3.122, 7.498, 26.28], [2.324, 8.219, 17.289], [6.617, 6.127, 24.806], [1.12, 1.48, 20.406], [1.61, 2.999, 19.064], [9.206, 7.478, 15.079], [4.865, 5.014, 24.516], [6.614, 7.499, 26.275], [6.616, 2.247, 26.269], [8.214, 6.436, 20.397], [9.394, 5.011, 15.989], [4.864, 7.539, 24.32], [5.085, 1.113, 20.449], [4.865, 2.288, 24.315], [10.114, 2.246, 26.274], [1.367, 10.263, 24.514], [3.117, 0.878, 24.8], [1.364, 7.541, 24.325], [4.737, 6.886, 17.6], [8.134, 2.458, 22.212], [8.369, 8.791, 25.906], [0.369, 5.11, 17.189], [3.116, 9.94, 26.328], [1.364, 2.29, 24.318], [4.866, 3.539, 25.901], [10.119, 9.938, 26.331], [10.115, 7.496, 26.283], [8.066, 9.173, 15.62], [10.117, 6.129, 24.809], [1.576, 2.361, 22.213], [1.366, 3.541, 25.903], [6.619, 0.876, 24.8], [3.116, 6.129, 24.808], [10.128, 10.562, 20.966], [3.133, 6.208, 22.677], [3.095, 1.184, 22.72], [10.192, 1.337, 22.624], [4.83, 7.558, 22.206], [4.966, 2.186, 22.219], [3.067, 5.251, 20.753], [6.616, 4.687, 26.329], [9.999, 6.57, 22.534], [0.311, 9.269, 22.215], [1.266, 4.04, 21.082], [1.404, 6.545, 20.636], [10.116, 4.686, 26.331], [1.551, 7.785, 22.234], [3.115, 4.687, 26.331], [8.858, 10.414, 14.176], [2.667, 10.371, 14.882], [1.021, 3.003, 17.119], [5.68, 3.574, 19.378], [6.857, 10.24, 20.341], [7.466, 6.036, 17.406], [10.381, 4.391, 18.973], [6.439, 6.734, 19.062], [3.658, 7.955, 14.925], [3.41, 6.977, 16.411], [7.958, 2.402, 13.199], [4.781, 3.598, 15.353], [3.336, 1.906, 18.439], [2.73, 4.589, 18.914], [5.512, 2.645, 13.967], [10.042, 7.025, 13.157], [0.245, 1.776, 14.417], [0.826, 10.106, 13.271], [3.327, 6.322, 12.394], [6.46, 3.451, 22.098], [0.528, 9.364, 19.41], [6.292, 8.807, 21.733], [0.498, 8.863, 17.732], [1.609, 1.529, 15.787], [2.242, 9.004, 13.783], [3.243, 8.711, 21.94], [6.706, 4.659, 15.096], [5.161, 2.048, 18.754], [3.178, 2.802, 15.324], [6.663, 10.551, 15.501], [6.62, 8.606, 19.052], [6.789, 0.918, 13.757], [4.293, 5.32, 15.476], [6.813, 7.572, 15.432], [5.361, 2.884, 16.868], [8.527, 8.078, 12.267], [1.184, 8.042, 12.068], [0.779, 5.497, 12.625], [7.849, 6.036, 15.577], [1.017, 10.474, 16.928], [7.182, 4.217, 12.938], [8.452, 5.656, 13.64]]}, "run_times": ["melt and quench of 2 cells with the learned potential PET-MAD, 64 runs (186 atoms): 4,592 to 6,851 s each on 4 vCPUs (AMD EPYC).", "r²SCAN relaxation, 128 runs (186 atoms): 148 to 1,033 s each on 16 vCPUs (AMD EPYC, Intel Xeon).", "HSE06 single point, 4 runs (186 atoms): 611 to 1,264 s each on 16 vCPUs (AMD EPYC, Intel Xeon)."]}